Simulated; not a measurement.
{"formula": "Cu6TaO8", "space_group": "F222", "property": "electric field gradients and quadrupole couplings", "method": {"name": "r²SCAN+U (U = 3 eV on Cu)", "program": "dft", "known_error": "In our tests on 74 crystals, none a known magnet or with a U, 83 quadrupole couplings lay typically 10% from the measured ones, but small ones can be far off, and in four salts with nearly degenerate d orbitals Fe's Mössbauer splittings were mostly 1.6 to 3 times too large."}, "notes": ["The gradients are for atoms at rest. Vzz is the tensor's principal value of largest size. A coupling is the size of eQVzz/h, for the isotope's tabulated quadrupole moment Q (Stone, IAEA, INDC(NDS)-0833, 2021). A site's number counts its element's sites in the structure's order.", "Spin–orbit coupling is left out, which can move the gradients at and beside Ta. In our tests it moved some heavy elements' by next to nothing, and Bi's in Bi₂Se₃ by over half.", "The gradients are those of the magnetic state, whose order, uneven filling of the orbitals or slight distortion can give a site a gradient or an asymmetry that the structure's symmetry forbids. Where it makes a site's atoms differ, the largest is given. An NQR line leaves out the hyperfine field of that order, which would split it.", "The remaining notes are on the crystal's structure and ground state.", "r²SCAN+U can choose the wrong magnetic order, or give one to a crystal that really has none."], "caution": "Some of these results are doubtful; see the notes after them.", "values": {"sites": {"Cu1": {"Vzz_1e21_V_per_m2": 2.6, "asymmetry": 0.91, "Vzz_axis": "at 85° to its shortest bond (to O)", "isotope": "63Cu", "quadrupole_coupling_size_MHz": 13.8, "highest_NQR_line_MHz": 7.82}, "Cu2": {"Vzz_1e21_V_per_m2": -1.39, "asymmetry": 0.84, "Vzz_axis": "at 39° to its shortest bond (to O)", "isotope": "63Cu", "quadrupole_coupling_size_MHz": 7.37, "highest_NQR_line_MHz": 4.1}, "Cu3": {"Vzz_1e21_V_per_m2": -4.03, "asymmetry": 0.73, "Vzz_axis": "at 89° to its shortest bond (to O)", "isotope": "63Cu", "quadrupole_coupling_size_MHz": 21.4, "highest_NQR_line_MHz": 11.6}, "Ta": {"Vzz_1e21_V_per_m2": -4.75, "asymmetry": 0.59, "isotope": "181Ta", "quadrupole_coupling_size_MHz": 364, "highest_NQR_line_MHz": 75.2}, "O1": {"Vzz_1e21_V_per_m2": 3.17, "asymmetry": 0.65, "isotope": "17O", "quadrupole_coupling_size_MHz": 1.96, "highest_NQR_line_MHz": 0.549}, "O2": {"Vzz_1e21_V_per_m2": -2.69, "asymmetry": 0.53, "isotope": "17O", "quadrupole_coupling_size_MHz": 1.66, "highest_NQR_line_MHz": 0.476}}}, "structure": {"cell": {"a": 8.992, "b": 9.188, "c": 9.224}, "sites": [["Cu", "8e", 0.2799, 0, 0], ["Cu", "8f", 0, 0.2485, 0], ["Cu", "8g", 0, 0, 0.2244], ["Ta", "4c", 0.25, 0.25, 0.25], ["O", "16k", 0.0959, 0.119, 0.3651], ["O", "16k", 0.1315, 0.1151, 0.1008]], "relaxed_in": "r²SCAN+U (U = 3 eV on Cu)", "starting_structure": "a calculated one from the Alexandria database"}, "ground_state": {"method": "r²SCAN+U", "program": "dft", "energy_above_hull_meV_per_atom": 136, "magnetic_order": "ferrimagnetic", "kind_of_order_is_decided_in_this_method": false}, "notes_on_the_results": {"notes": ["By Löwdin's projections, Cu1's d orbitals hold 9.48 electrons, and dxy + dx²−y² − (dxz + dyz)/2 − dz² is −0.38, with z along the axis of Vzz; Cu2's d orbitals hold 9.43 electrons, and dxy + dx²−y² − (dxz + dyz)/2 − dz² is +0.23, with z along the axis of Vzz; Cu3's d orbitals hold 9.33 electrons, and dxy + dx²−y² − (dxz + dyz)/2 − dz² is −0.54, with z along the axis of Vzz. These counts move charge from anions to cations, so they compare only between sites with like neighbours, and to about 0.03 electron. A positive imbalance makes Vzz more positive, but uneven p orbitals, which aren't counted, often outweigh it.", "At Ta, O1 and O2, a coarser mesh of k-points may change the gradient by up to a quarter, or by 0.04 × 10²¹ V/m² where it is small.", "Where the asymmetry is near 1, Vzz's sign and axis say little.", "The remaining notes are on the crystal's structure and ground state.", "The crystal's relaxation began in space group Fm-3m with 15 atoms in the primitive cell, and didn't keep that symmetry.", "The magnetic order is undecided, since the lowest states are too close to rank with confidence.", "The electrons with a U may settle in several states, and this is the lowest that a search found in this cell.", "The crystal comes out as a metal with its U, which suits insulators: a U favours moments, and an order of charges or orbitals that would open a gap can be missed."]}, "run_times": {"this_property": ["r²SCAN+U single point with electric field gradients, 2 runs (15 atoms, spin-polarised): 62 s (8×8×8 k-mesh) and 99 s (10×10×10 k-mesh) on 16 vCPUs (AMD EPYC).", "r²SCAN+U single point (15 atoms, 8×8×8 k-mesh, spin-polarised): 85 s on 16 vCPUs (AMD EPYC).", "Together these used 66 vCPU-minutes."]}}